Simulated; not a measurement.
{"series": "Capture at the levels of Ga_Al in α-Al₂O₃", "what_changes": "the charge", "about": "These values are gathered from the members' own records, and the series may have further members that aren't given here. A pair of members is compared in the methods that have both. The methods disagree on it if two put it in opposite orders, each by more than any stated margin, and it's otherwise too close to tell if one is within that margin. Signs are counted likewise. A percentage is null where the mean size is within the margin. Agreement between methods doesn't show that they're right.", "quantities": [{"quantity": "the level above the valence band, in eV", "methods_and_checks": ["DFT, in supercells of 120 to 224 sites, with the screened hybrid HSE06, r²SCAN with 1/ε∞ of exact exchange (DD-r²SCAN), the middle-range hybrid HISS and plain r²SCAN. Each has its own band edges and its own curves, along the line between the two charges' minima. A small v is a vacancy. HSE06's levels passed their lab check, missing 55 measured ones, mostly in Si, Ge and GaN, by 0.13 eV on average (10% of the gap), while HISS's and r²SCAN's failed it. HSE06's differences within a host missed by 0.14 eV, nearly their own mean size, its only three in oxides were about 0.4 eV too shallow, and no gate oxide or silicon nitride was checked."], "members": [{"member": "(+1/0)", "HSE06": 0.18, "DD-r²SCAN": 1.16, "HISS": 0.63}, {"member": "(0/-1)", "note": "-1 is never the stable charge.", "HSE06": 7.8, "DD-r²SCAN": 9.09, "HISS": 8.66, "r²SCAN": 6.98}, {"member": "(-1/-2)", "note": "-1 is never the stable charge.", "HSE06": 7.18, "DD-r²SCAN": 8.43, "HISS": 7.91, "r²SCAN": 6.45}], "agreement": {"margin": 0.03, "all methods": {"on_each_member's_sign": {"agree": 3, "disagree": 0}, "on_each_pair's_order": {"agree": 3, "disagree": 0}}, "DD-r²SCAN against HSE06": {"on_each_member's_sign": {"agree": 3, "disagree": 0}, "on_each_pair's_order": {"agree": 3, "disagree": 0}, "mean_difference": 1.17, "mean_absolute_difference_as_percent_of_the_mean_size": 23.2, "mean_absolute_difference_in_changes_between_members_as_percent_of_their_mean_size": 4.1}, "HISS against HSE06": {"on_each_member's_sign": {"agree": 3, "disagree": 0}, "on_each_pair's_order": {"agree": 3, "disagree": 0}, "mean_difference": 0.68, "mean_absolute_difference_as_percent_of_the_mean_size": 13.5, "mean_absolute_difference_in_changes_between_members_as_percent_of_their_mean_size": 5.4}, "r²SCAN against HSE06": {"on_each_member's_sign": {"disagree": 0}, "on_each_pair's_order": {"disagree": 0}, "mean_difference": -0.775, "mean_absolute_difference_as_percent_of_the_mean_size": 10.3, "mean_absolute_difference_in_changes_between_members_as_percent_of_their_mean_size": 14.5}}}, {"quantity": "the mean of the two charges' relaxation energies, in eV", "methods_and_checks": ["DFT, in supercells of 120 to 224 sites, with the screened hybrid HSE06, r²SCAN with 1/ε∞ of exact exchange (DD-r²SCAN), the middle-range hybrid HISS and plain r²SCAN. Each has its own band edges and its own curves, along the line between the two charges' minima. A small v is a vacancy. These missed their lab check: 20 in HSE06, mostly in GaN, were too large by 0.17 eV on average (53% of their mean), as an offset and not a factor, though changes within a host were good to 28%."], "members": [{"member": "(+1/0)", "note": "HSE06's, DD-r²SCAN's and HISS's rest on an extended curve.", "HSE06": 1.39, "DD-r²SCAN": 1.66, "HISS": 1.63}, {"member": "(0/-1)", "note": "-1 is never the stable charge. HSE06's, DD-r²SCAN's, HISS's and r²SCAN's rest on an extended curve.", "HSE06": 1.84, "DD-r²SCAN": 2.12, "HISS": 2.15, "r²SCAN": 1.71}, {"member": "(-1/-2)", "note": "-1 is never the stable charge. r²SCAN's rests on an extended curve.", "HSE06": 1.63, "DD-r²SCAN": 1.79, "HISS": 1.83, "r²SCAN": 1.57}], "agreement": {"margin": 0.03, "all methods": {"on_each_member's_sign": {"agree": 3, "disagree": 0}, "on_each_pair's_order": {"agree": 3, "disagree": 0}}, "DD-r²SCAN against HSE06": {"on_each_member's_sign": {"agree": 3, "disagree": 0}, "on_each_pair's_order": {"agree": 3, "disagree": 0}, "mean_difference": 0.237, "mean_absolute_difference_as_percent_of_the_mean_size": 14.6, "mean_absolute_difference_in_changes_between_members_as_percent_of_their_mean_size": 26.7}, "HISS against HSE06": {"on_each_member's_sign": {"agree": 3, "disagree": 0}, "on_each_pair's_order": {"agree": 3, "disagree": 0}, "mean_difference": 0.25, "mean_absolute_difference_as_percent_of_the_mean_size": 15.4, "mean_absolute_difference_in_changes_between_members_as_percent_of_their_mean_size": 24.4}, "r²SCAN against HSE06": {"on_each_member's_sign": {"disagree": 0}, "on_each_pair's_order": {"disagree": 0}, "mean_difference": -0.095, "mean_absolute_difference_as_percent_of_the_mean_size": 5.5, "mean_absolute_difference_in_changes_between_members_as_percent_of_their_mean_size": 33.3}}}, {"quantity": "the classical barrier to capturing an electron, in eV, where the level is in the gap and the curves give one under 2.5", "methods_and_checks": ["DFT, in supercells of 120 to 224 sites, with the screened hybrid HSE06, r²SCAN with 1/ε∞ of exact exchange (DD-r²SCAN), the middle-range hybrid HISS and plain r²SCAN. Each has its own band edges and its own curves, along the line between the two charges' minima. A small v is a vacancy. These missed their lab check: half of 16 in HSE06 were 0.12 to 2.3 eV where the measured activation energy is under 0.09, so a high one doesn't show that the real capture is slow."], "members": [{"member": "(+1/0)", "note": "HSE06's is over 2.5."}, {"member": "(0/-1)", "note": "-1 is never the stable charge. HSE06's, DD-r²SCAN's, HISS's and r²SCAN's rest on an extended curve."}, {"member": "(-1/-2)", "note": "-1 is never the stable charge.", "HSE06": 0.08, "DD-r²SCAN": 0.0, "HISS": 0.01}]}]}